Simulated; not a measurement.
{"series": "added HX (4.4 per nm², or 1 for each (1×1) cell of the unreconstructed face), on bare GaAs(110)", "what_changes": "the halogen X", "about": "These values are gathered from the members' own records, and the series may have further members that aren't given here. A pair of members is compared in the methods that have both. The methods disagree on it if two put it in opposite orders, each by more than any stated margin, and it's otherwise too close to tell if one is within that margin. Signs are counted likewise. A percentage is null where the mean size is within the margin. Agreement between methods doesn't show that they're right.", "quantities": [{"quantity": "the mean energy of HX(g) → HX(surface, split or whole), in eV", "methods_and_checks": ["r²SCAN+rVV10, on the lowest structures that a search on learned potentials and DFT's relaxations found. A mean or a change counts from the starting surface. RPBE, rev-vdW-DF2 and HSE06 are single points on the r²SCAN+rVV10 structures and lattice, and of those only rev-vdW-DF2 has dispersion. The cell keeps the untreated lattice, so a modified layer can be strained. Energies have no zero-point, thermal or spin–orbit terms, and none is a barrier. Against measurements, r²SCAN+rVV10 overbound atoms on metals by a mean 12% of their bonds (28% for halogens), where RPBE erred by 5%, and its shifts of levels were off by 38%. Both missed our marks. No binding energy was checked on a semiconductor."], "members": [{"member": "F", "note": "The added atoms lie on the surface, and break none of its back bonds. Still whole: 0 of the 6 HF.", "r²SCAN+rVV10": -1.12, "RPBE": -0.61, "rev-vdW-DF2": -0.88, "HSE06": -0.87}, {"member": "Cl", "note": "The added atoms lie on the surface, and break none of its back bonds. Still whole: 0 of the 6 HCl.", "r²SCAN+rVV10": -1.5, "RPBE": -0.81, "rev-vdW-DF2": -1.25, "HSE06": -1.22}, {"member": "Br", "note": "The added atoms lie on the surface, and break none of its back bonds. Still whole: 0 of the 6 HBr.", "r²SCAN+rVV10": -1.65, "RPBE": -0.9, "rev-vdW-DF2": -1.39, "HSE06": -1.35}], "agreement": {"margin": 0.03, "all methods": {"on_each_member's_sign": {"agree": 3, "disagree": 0}, "on_each_pair's_order": {"agree": 3, "disagree": 0}}, "RPBE against r²SCAN+rVV10": {"on_each_member's_sign": {"agree": 3, "disagree": 0}, "on_each_pair's_order": {"agree": 3, "disagree": 0}, "mean_difference": 0.65, "mean_absolute_difference_as_percent_of_the_mean_size": 45.7, "mean_absolute_difference_in_changes_between_members_as_percent_of_their_mean_size": 45.3}, "rev-vdW-DF2 against r²SCAN+rVV10": {"on_each_member's_sign": {"agree": 3, "disagree": 0}, "on_each_pair's_order": {"agree": 3, "disagree": 0}, "mean_difference": 0.25, "mean_absolute_difference_as_percent_of_the_mean_size": 17.6, "mean_absolute_difference_in_changes_between_members_as_percent_of_their_mean_size": 3.8}, "HSE06 against r²SCAN+rVV10": {"on_each_member's_sign": {"agree": 3, "disagree": 0}, "on_each_pair's_order": {"agree": 3, "disagree": 0}, "mean_difference": 0.277, "mean_absolute_difference_as_percent_of_the_mean_size": 19.4, "mean_absolute_difference_in_changes_between_members_as_percent_of_their_mean_size": 9.4}}}, {"quantity": "the rise of the vacuum level over the slab's inside, in eV", "methods_and_checks": ["r²SCAN+rVV10, on the lowest structures that a search on learned potentials and DFT's relaxations found. A mean or a change counts from the starting surface. RPBE, rev-vdW-DF2 and HSE06 are single points on the r²SCAN+rVV10 structures and lattice, and of those only rev-vdW-DF2 has dispersion. The cell keeps the untreated lattice, so a modified layer can be strained. Energies have no zero-point, thermal or spin–orbit terms, and none is a barrier. Against measurements, r²SCAN+rVV10 overbound atoms on metals by a mean 12% of their bonds (28% for halogens), where RPBE erred by 5%, and its shifts of levels were off by 38%. Both missed our marks. No binding energy was checked on a semiconductor."], "members": [{"member": "F", "r²SCAN+rVV10": 1.02, "RPBE": 1.07, "rev-vdW-DF2": 1.08, "HSE06": 1.1}, {"member": "Cl", "r²SCAN+rVV10": 1.03, "RPBE": 1.09, "rev-vdW-DF2": 1.06, "HSE06": 1.11}, {"member": "Br", "r²SCAN+rVV10": 0.91, "RPBE": 0.96, "rev-vdW-DF2": 0.92, "HSE06": 0.99}], "agreement": {"margin": 0.03, "all methods": {"on_each_member's_sign": {"agree": 3, "disagree": 0}, "on_each_pair's_order": {"agree": 2, "disagree": 0, "too_close_to_tell": 1}}, "RPBE against r²SCAN+rVV10": {"on_each_member's_sign": {"agree": 3, "disagree": 0}, "on_each_pair's_order": {"agree": 2, "disagree": 0, "too_close_to_tell": 1}, "mean_difference": 0.0533, "mean_absolute_difference_as_percent_of_the_mean_size": 5.4, "mean_absolute_difference_in_changes_between_members_as_percent_of_their_mean_size": 8.3}, "rev-vdW-DF2 against r²SCAN+rVV10": {"on_each_member's_sign": {"agree": 3, "disagree": 0}, "on_each_pair's_order": {"agree": 2, "disagree": 0, "too_close_to_tell": 1}, "mean_difference": 0.0333, "mean_absolute_difference_as_percent_of_the_mean_size": 3.4, "mean_absolute_difference_in_changes_between_members_as_percent_of_their_mean_size": 41.7}, "HSE06 against r²SCAN+rVV10": {"on_each_member's_sign": {"agree": 3, "disagree": 0}, "on_each_pair's_order": {"agree": 2, "disagree": 0, "too_close_to_tell": 1}, "mean_difference": 0.08, "mean_absolute_difference_as_percent_of_the_mean_size": 8.1, "mean_absolute_difference_in_changes_between_members_as_percent_of_their_mean_size": 0.0}}}, {"quantity": "the energy to take off GaX(g), in eV", "methods_and_checks": ["r²SCAN+rVV10. Each value is one local removal from the lowest structure that a search found, with ligands from within 5 Å. What stays behind was only relaxed, so a value is an upper bound, and can jump by several eV between members with the atom that was within reach and how well its hole heals. All the methods share those structures, so their agreement doesn't make such a jump a trend in etching. None has been checked against a measurement. RPBE, rev-vdW-DF2 and HSE06 are single points on the r²SCAN+rVV10 structures and lattice, and of those only rev-vdW-DF2 has dispersion. The cell keeps the untreated lattice, so a modified layer can be strained. Energies have no zero-point, thermal or spin–orbit terms, and none is a barrier."], "members": [{"member": "F", "note": "Bonds cut: 3 As–Ga. It had 1 of its 1 ligand already. Its own record lists a doubt.", "r²SCAN+rVV10": 4.03, "RPBE": 2.47, "rev-vdW-DF2": 2.91, "HSE06": 3.98}, {"member": "Cl", "note": "Bonds cut: 3 As–Ga. It had 1 of its 1 ligand already.", "r²SCAN+rVV10": 3.66, "RPBE": 1.99, "rev-vdW-DF2": 2.76, "HSE06": 3.12}, {"member": "Br", "note": "Bonds cut: 3 As–Ga. It had 1 of its 1 ligand already.", "r²SCAN+rVV10": 3.67, "RPBE": 1.89, "rev-vdW-DF2": 2.76, "HSE06": 3.08}], "agreement": {"margin": 0.03, "all methods": {"on_each_member's_sign": {"agree": 3, "disagree": 0}, "on_each_pair's_order": {"agree": 2, "disagree": 0, "too_close_to_tell": 1}}, "RPBE against r²SCAN+rVV10": {"on_each_member's_sign": {"agree": 3, "disagree": 0}, "on_each_pair's_order": {"agree": 2, "disagree": 0, "too_close_to_tell": 1}, "mean_difference": -1.67, "mean_absolute_difference_as_percent_of_the_mean_size": 44.1, "mean_absolute_difference_in_changes_between_members_as_percent_of_their_mean_size": 59.5}, "rev-vdW-DF2 against r²SCAN+rVV10": {"on_each_member's_sign": {"agree": 3, "disagree": 0}, "on_each_pair's_order": {"agree": 2, "disagree": 0, "too_close_to_tell": 1}, "mean_difference": -0.977, "mean_absolute_difference_as_percent_of_the_mean_size": 25.8, "mean_absolute_difference_in_changes_between_members_as_percent_of_their_mean_size": 59.5}, "HSE06 against r²SCAN+rVV10": {"on_each_member's_sign": {"agree": 3, "disagree": 0}, "on_each_pair's_order": {"agree": 2, "disagree": 0, "too_close_to_tell": 1}, "mean_difference": -0.393, "mean_absolute_difference_as_percent_of_the_mean_size": 10.4, "mean_absolute_difference_in_changes_between_members_as_percent_of_their_mean_size": 145.9}}}, {"quantity": "the energy to take off GaX₃(g), in eV", "methods_and_checks": ["r²SCAN+rVV10. Each value is one local removal from the lowest structure that a search found, with ligands from within 5 Å. What stays behind was only relaxed, so a value is an upper bound, and can jump by several eV between members with the atom that was within reach and how well its hole heals. All the methods share those structures, so their agreement doesn't make such a jump a trend in etching. None has been checked against a measurement. RPBE, rev-vdW-DF2 and HSE06 are single points on the r²SCAN+rVV10 structures and lattice, and of those only rev-vdW-DF2 has dispersion. The cell keeps the untreated lattice, so a modified layer can be strained. Energies have no zero-point, thermal or spin–orbit terms, and none is a barrier."], "members": [{"member": "F", "note": "Bonds cut: 3 As–Ga and 2 Ga–F. It had 1 of its 3 ligands, and took 2 from other atoms.", "r²SCAN+rVV10": 3.68, "RPBE": 2.43, "rev-vdW-DF2": 3.06, "HSE06": 3.2}, {"member": "Cl", "note": "Bonds cut: 3 As–Ga and 2 Ga–Cl. It had 1 of its 3 ligands, and took 2 from other atoms.", "r²SCAN+rVV10": 3.75, "RPBE": 1.94, "rev-vdW-DF2": 3.11, "HSE06": 3.02}, {"member": "Br", "note": "Bonds cut: 3 As–Ga and 2 Ga–Br. It had 1 of its 3 ligands, and took 2 from other atoms.", "r²SCAN+rVV10": 3.8, "RPBE": 1.77, "rev-vdW-DF2": 3.12, "HSE06": 2.97}], "agreement": {"margin": 0.03, "all methods": {"on_each_member's_sign": {"agree": 3, "disagree": 0}, "on_each_pair's_order": {"agree": 0, "disagree": 3}}, "RPBE against r²SCAN+rVV10": {"on_each_member's_sign": {"agree": 3, "disagree": 0}, "on_each_pair's_order": {"agree": 0, "disagree": 3}, "mean_difference": -1.7, "mean_absolute_difference_as_percent_of_the_mean_size": 45.3, "mean_absolute_difference_in_changes_between_members_as_percent_of_their_mean_size": 650.0}, "rev-vdW-DF2 against r²SCAN+rVV10": {"on_each_member's_sign": {"agree": 3, "disagree": 0}, "on_each_pair's_order": {"agree": 2, "disagree": 0, "too_close_to_tell": 1}, "mean_difference": -0.647, "mean_absolute_difference_as_percent_of_the_mean_size": 17.3, "mean_absolute_difference_in_changes_between_members_as_percent_of_their_mean_size": 50.0}, "HSE06 against r²SCAN+rVV10": {"on_each_member's_sign": {"agree": 3, "disagree": 0}, "on_each_pair's_order": {"agree": 0, "disagree": 3}, "mean_difference": -0.68, "mean_absolute_difference_as_percent_of_the_mean_size": 18.2, "mean_absolute_difference_in_changes_between_members_as_percent_of_their_mean_size": 291.7}}}, {"quantity": "the energy to take off AsX₃(g), in eV", "methods_and_checks": ["r²SCAN+rVV10. Each value is one local removal from the lowest structure that a search found, with ligands from within 5 Å. What stays behind was only relaxed, so a value is an upper bound, and can jump by several eV between members with the atom that was within reach and how well its hole heals. All the methods share those structures, so their agreement doesn't make such a jump a trend in etching. None has been checked against a measurement. RPBE, rev-vdW-DF2 and HSE06 are single points on the r²SCAN+rVV10 structures and lattice, and of those only rev-vdW-DF2 has dispersion. The cell keeps the untreated lattice, so a modified layer can be strained. Energies have no zero-point, thermal or spin–orbit terms, and none is a barrier."], "members": [{"member": "F", "note": "Bonds cut: 3 Ga–F, 3 As–Ga and 1 As–H. It had none of its 3 ligands, and took 3 from other atoms.", "r²SCAN+rVV10": 5.14, "RPBE": 3.21, "rev-vdW-DF2": 3.83, "HSE06": 4.52}, {"member": "Cl", "note": "Bonds cut: 3 As–Ga, 1 As–H and 3 Ga–Cl. It had none of its 3 ligands, and took 3 from other atoms.", "r²SCAN+rVV10": 6.29, "RPBE": 3.59, "rev-vdW-DF2": 4.82, "HSE06": 5.38}, {"member": "Br", "note": "Bonds cut: 3 As–Ga, 1 As–H and 3 Ga–Br. It had none of its 3 ligands, and took 3 from other atoms.", "r²SCAN+rVV10": 6.28, "RPBE": 3.33, "rev-vdW-DF2": 4.77, "HSE06": 5.29}], "agreement": {"margin": 0.03, "all methods": {"on_each_member's_sign": {"agree": 3, "disagree": 0}, "on_each_pair's_order": {"agree": 2, "disagree": 0, "too_close_to_tell": 1}}, "RPBE against r²SCAN+rVV10": {"on_each_member's_sign": {"agree": 3, "disagree": 0}, "on_each_pair's_order": {"agree": 2, "disagree": 0, "too_close_to_tell": 1}, "mean_difference": -2.53, "mean_absolute_difference_as_percent_of_the_mean_size": 42.8, "mean_absolute_difference_in_changes_between_members_as_percent_of_their_mean_size": 88.7}, "rev-vdW-DF2 against r²SCAN+rVV10": {"on_each_member's_sign": {"agree": 3, "disagree": 0}, "on_each_pair's_order": {"agree": 2, "disagree": 0, "too_close_to_tell": 1}, "mean_difference": -1.43, "mean_absolute_difference_as_percent_of_the_mean_size": 24.2, "mean_absolute_difference_in_changes_between_members_as_percent_of_their_mean_size": 17.4}, "HSE06 against r²SCAN+rVV10": {"on_each_member's_sign": {"agree": 3, "disagree": 0}, "on_each_pair's_order": {"agree": 2, "disagree": 0, "too_close_to_tell": 1}, "mean_difference": -0.84, "mean_absolute_difference_as_percent_of_the_mean_size": 14.2, "mean_absolute_difference_in_changes_between_members_as_percent_of_their_mean_size": 32.2}}}]}